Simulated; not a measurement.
{"formula": "Ti3Ni2Si4", "space_group": "C2/m", "property": "electric field gradients and quadrupole couplings", "method": {"name": "r²SCAN", "program": "our DFT code", "known_error": "In our tests on 74 crystals, 83 quadrupole couplings of various elements lay typically 10% from the measured ones, and within 25% four times in five, though small ones can be far off."}, "notes": ["The gradients are for atoms at rest. Vzz is the tensor's principal value of largest size. A coupling is the size of eQVzz/h, for the isotope's tabulated quadrupole moment Q (Stone, IAEA, INDC(NDS)-0833, 2021). A site's number counts its element's sites in the structure's order.", "The gradient at Ni is less sure than the known error says. In our repeats of gradients over 0.3 × 10²¹ V/m² that passed our other checks, our DFT code's and VASP's sizes differed by over a quarter at 17 of 48 sites of Ni and 12 of 44 of Ir, against 4% of all others."], "caution": "Some of these results are doubtful; see the notes after them.", "values": {"sites": {"Ti1": {"Vzz_1e21_V_per_m2": -1.26, "asymmetry": 0.91, "Vzz_axis": "at 45° to its shortest bond (to Si)", "isotope": "49Ti", "quadrupole_coupling_size_MHz": 7.51, "highest_NQR_line_MHz": 1.47}, "Ti2": {"Vzz_1e21_V_per_m2": -2.57, "asymmetry": 0.42, "Vzz_axis": "at 31° to its shortest bond (to Si)", "isotope": "49Ti", "quadrupole_coupling_size_MHz": 15.4, "highest_NQR_line_MHz": 3.23}, "Ni": {"Vzz_1e21_V_per_m2": 1.77, "asymmetry": 0.97, "isotope": "61Ni", "quadrupole_coupling_size_MHz": 6.95, "highest_NQR_line_MHz": 3.99}, "Si1": {"Vzz_1e21_V_per_m2": -3.44, "asymmetry": 0.44}, "Si2": {"Vzz_1e21_V_per_m2": -2.97, "asymmetry": 0.12}}}, "structure": {"cell": {"a": 9.265, "b": 3.838, "c": 7.352, "beta": 111.32}, "sites": [["Ti", "2a", 0, 0, 0], ["Ti", "4i", 0.3679, 0, 0.3092], ["Ni", "4i", 0.3319, 0, 0.6663], ["Si", "4i", 0.0879, 0, 0.4111], ["Si", "4i", 0.2818, 0, 0.9332]], "relaxed_in": "r²SCAN", "starting_structure": "a calculated one from the Alexandria database"}, "ground_state": {"method": "r²SCAN", "program": "our DFT code", "energy_above_hull_meV_per_atom": 59, "magnetic_order": "none"}, "notes_on_the_results": {"notes": ["At Ni, Si1 and Si2, a coarser mesh of k-points may change the gradient by up to a quarter, or by 0.04 × 10²¹ V/m² where it is small.", "Where the asymmetry is near 1, Vzz's sign and axis say little."]}, "run_times": {"this_property": ["Our DFT code, r²SCAN single point with electric field gradients, 2 runs (9 atoms): 19 s (1,728 k-points) and 32 s (3,240 k-points) on 16 vCPUs (AMD EPYC)."]}}